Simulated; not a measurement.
{"material": "amorphous P₀.₈Hf₀.₂O₁.₇₅N₀.₄₄ on 3C-SiC", "family": "amorphous insulators on silicon, germanium and other cubic channels", "design": {"channel": "3C-SiC", "host": "P", "guest": "Hf", "share": 0.2, "nitrogen": 0.2}, "what": "one cell of amorphous P₀.₈Hf₀.₂O₁.₇₅N₀.₄₄", "formula": "Hf7N16O60P28", "method": "Quenched from the melt with the learned potential PET-MAD, which also gave the vibrations, and relaxed with its cell in r²SCAN (our DFT code). The gap with vibrations is from one snapshot, so its difference from the gap at rest is noisy. A gap is at Γ. It passes over one filled level for every 20 anions, and up to as many empty ones that are spread over fewer than ten atoms. The optical permittivity is from r²SCAN in VASP.", "check_against_measurements": {"summary": "This method failed its check, against internal photoemission from one group on 12 channels and photoemission from seven groups on silicon. Between channels, a change in the insulator's conduction edge over the channel's valence edge was 0.68 eV off (root mean square), where 0.5 was allowed and predicting no change gives 0.70. A change of insulator was 0.69 eV off for electrons, against 0.64, and 0.87 for holes, against 0.92. Without silica, both were about twice as far off as predicting no change. Against internal photoemission, the conduction edges of insulators other than silica lay 0.5 eV too low on silicon, on average, and 0.5 eV too high on germanium. Barriers for holes were 0.7 eV too high on average, and Al₂O₃'s and HfO₂'s on silicon 0.9 to 2.3 eV too high. Nine of the alloy channels weren't compared, SiGe among them. The channel's gap, which the barrier for electrons subtracts, is unchecked, as are the density, the permittivity and the bonds.", "properties": {}}, "caveats": ["By our own rule, a cell is partly crystallised if its cations' strongest Bragg peak is over half a perfect crystal's. Glassy ones have 0.15 to 0.4 of it, and some lie between.", "The hybrid's gaps of these glasses can miss those of real films by about 2 eV either way. Silica's is 9.9 eV against a measured 8.9 (Afanas'ev and Stesmans, 2000)."], "quench_ps": 13.8, "partly_crystallised": false, "density_g_cm3": 2.995, "optical_permittivity_zz": 2.414, "gap_ev": {"r2scan": 5.114, "hse06": 6.205, "dielectric_dependent_pbe0": 8.584, "dielectric_dependent_pbe0_with_vibrations": 8.221}, "cations": {"Hf": {"anions_around": 5.857, "median_bond_angstrom": 2.081}, "P": {"anions_around": 4.036, "median_bond_angstrom": 1.573}}, "largest_force_left_ev_angstrom": 0.058, "structure_from_learned_potential": {"lattice_angstrom": [[12.197, 0.0, 0.0], [0.0, 12.197, 0.0], [0.0, 0.0, 12.197]], "sites_fractional": [["Hf", 0.6891, 0.9243, 0.1493], ["N", 0.9563, 0.8202, 0.2979], ["N", 0.0396, 0.0193, 0.7081], ["O", 0.3493, 0.6724, 0.806], ["P", 0.8952, 0.929, 0.2419], ["P", 0.8129, 0.3184, 0.193], ["P", 0.0832, 0.2428, 0.596], ["N", 0.9684, 0.9215, 0.4921], ["O", 0.0158, 0.4908, 0.2886], ["O", 0.3981, 0.8347, 0.9257], ["O", 0.4591, 0.783, 0.3504], ["N", 0.3524, 0.177, 0.3386], ["P", 0.5818, 0.6629, 0.6612], ["O", 0.5536, 0.2143, 0.2601], ["P", 0.4921, 0.9298, 0.9528], ["O", 0.8539, 0.9404, 0.8121], ["O", 0.2367, 0.0036, 0.365], ["O", 0.4194, 0.8531, 0.722], ["O", 0.1106, 0.7037, 0.6372], ["O", 0.7704, 0.4714, 0.5166], ["O", 0.9538, 0.5686, 0.6278], ["O", 0.1489, 0.9942, 0.5457], ["N", 0.133, 0.3281, 0.5193], ["O", 0.9387, 0.3266, 0.8758], ["N", 0.5895, 0.7417, 0.7614], ["O", 0.3513, 0.0168, 0.1968], ["P", 0.1966, 0.4353, 0.4869], ["O", 0.0797, 0.7018, 0.8963], ["P", 0.3291, 0.0645, 0.0721], ["O", 0.7985, 0.4304, 0.7177], ["P", 0.206, 0.4386, 0.0399], ["N", 0.5104, 0.2641, 0.0572], ["O", 0.6615, 0.5543, 0.2078], ["O", 0.4858, 0.586, 0.6396], ["P", 0.6539, 0.846, 0.5449], ["P", 0.3445, 0.0521, 0.3201], ["O", 0.5988, 0.9173, 0.641], ["Hf", 0.1819, 0.6522, 0.7796], ["Hf", 0.9728, 0.6505, 0.2436], ["O", 0.0797, 0.2042, 0.1918], ["N", 0.9932, 0.6945, 0.4564], ["O", 0.2277, 0.8255, 0.7948], ["N", 0.0014, 0.2926, 0.6889], ["Hf", 0.9687, 0.4618, 0.7659], ["O", 0.2109, 0.0299, 0.0456], ["O", 0.839, 0.6481, 0.1343], ["P", 0.0609, 0.6041, 0.9746], ["Hf", 0.4756, 0.4546, 0.5317], ["O", 0.689, 0.5901, 0.6636], ["O", 0.7814, 0.9552, 0.2925], ["O", 0.1262, 0.5414, 0.5199], ["P", 0.1422, 0.5061, 0.2777], ["P", 0.7199, 0.4662, 0.6308], ["O", 0.3085, 0.4469, 0.5483], ["P", 0.9737, 0.1355, 0.1828], ["O", 0.6415, 0.0953, 0.1142], ["N", 0.5584, 0.9519, 0.8429], ["P", 0.1464, 0.0915, 0.762], ["N", 0.2196, 0.4465, 0.3608], ["O", 0.1485, 0.6305, 0.2647], ["O", 0.5876, 0.7326, 0.5499], ["O", 0.7016, 0.2879, 0.1282], ["P", 0.7381, 0.6539, 0.2063], ["P", 0.3458, 0.7987, 0.813], ["O", 0.3364, 0.4018, 0.0377], ["O", 0.5641, 0.9388, 0.2517], ["O", 0.3154, 0.8743, 0.5179], ["O", 0.1464, 0.3383, 0.9981], ["O", 0.0233, 0.1459, 0.529], ["P", 0.0405, 0.6305, 0.5611], ["P", 0.0078, 0.8218, 0.4221], ["N", 0.979, 0.0277, 0.2501], ["O", 0.9714, 0.5339, 0.9184], ["O", 0.141, 0.8351, 0.4105], ["O", 0.8667, 0.2032, 0.2221], ["O", 0.5624, 0.5264, 0.4239], ["P", 0.9762, 0.2327, 0.806], ["O", 0.61, 0.4031, 0.6229], ["P", 0.5125, 0.889, 0.3521], ["Hf", 0.1262, 0.1763, 0.0287], ["O", 0.5704, 0.8802, 0.0361], ["P", 0.4427, 0.2629, 0.3134], ["N", 0.0818, 0.1664, 0.854], ["P", 0.6001, 0.2096, 0.1334], ["O", 0.798, 0.6348, 0.3249], ["O", 0.6057, 0.9051, 0.4433], ["N", 0.1833, 0.5461, 0.9742], ["O", 0.1226, 0.5039, 0.7528], ["P", 0.5499, 0.8661, 0.7499], ["O", 0.771, 0.8313, 0.5509], ["O", 0.4368, 0.9937, 0.3853], ["P", 0.3911, 0.2959, 0.0922], ["O", 0.4739, 0.3284, 0.4127], ["O", 0.9678, 0.1234, 0.0557], ["O", 0.8774, 0.0378, 0.6193], ["N", 0.4253, 0.0308, 0.9988], ["O", 0.1749, 0.1768, 0.663], ["O", 0.032, 0.6426, 0.088], ["N", 0.3055, 0.1974, 0.0813], ["Hf", 0.7081, 0.4978, 0.3637], ["O", 0.856, 0.8987, 0.1233], ["O", 0.8815, 0.1449, 0.7961], ["P", 0.0105, 0.0158, 0.5684], ["O", 0.7663, 0.3566, 0.3047], ["O", 0.8793, 0.3924, 0.1279], ["O", 0.6787, 0.7615, 0.1971], ["P", 0.217, 0.9197, 0.4696], ["O", 0.1809, 0.4467, 0.1648], ["O", 0.3983, 0.3403, 0.2181], ["P", 0.9029, 0.0247, 0.7442], ["O", 0.2472, 0.0428, 0.8023]]}, "structure_after_r2scan": {"lattice_angstrom": [[12.36, 0.432, -0.418], [0.432, 12.111, -0.041], [-0.418, -0.041, 12.254]], "sites_fractional": [["Hf", 0.6893, 0.9279, 0.1439], ["N", 0.9578, 0.8187, 0.2957], ["N", 0.0572, 0.0199, 0.7044], ["O", 0.3456, 0.6652, 0.8163], ["P", 0.8976, 0.931, 0.2343], ["P", 0.8034, 0.3213, 0.1971], ["P", 0.0964, 0.2407, 0.5978], ["N", 0.9783, 0.9252, 0.4879], ["O", 0.0167, 0.488, 0.2839], ["O", 0.4037, 0.8299, 0.9297], ["O", 0.5085, 0.7668, 0.3327], ["N", 0.3642, 0.1625, 0.3382], ["P", 0.58, 0.6681, 0.6557], ["O", 0.556, 0.2053, 0.2648], ["P", 0.4844, 0.933, 0.9466], ["O", 0.8821, 0.9457, 0.8011], ["O", 0.2408, 0.0042, 0.368], ["O", 0.3844, 0.8467, 0.7242], ["O", 0.1128, 0.699, 0.6523], ["O", 0.7593, 0.5006, 0.5162], ["O", 0.9625, 0.569, 0.6208], ["O", 0.1616, 0.9841, 0.546], ["N", 0.1462, 0.3236, 0.5262], ["O", 0.9515, 0.3304, 0.8685], ["N", 0.5709, 0.7504, 0.7529], ["O", 0.3395, 0.0052, 0.1961], ["P", 0.2056, 0.4285, 0.495], ["O", 0.0607, 0.7099, 0.8956], ["P", 0.3215, 0.0625, 0.0741], ["O", 0.8118, 0.4276, 0.7056], ["P", 0.1963, 0.4425, 0.0463], ["N", 0.4975, 0.2633, 0.0638], ["O", 0.6543, 0.5632, 0.2007], ["O", 0.4891, 0.5964, 0.616], ["P", 0.6417, 0.8598, 0.5622], ["P", 0.3458, 0.0392, 0.3194], ["O", 0.5403, 0.9179, 0.624], ["Hf", 0.178, 0.6474, 0.8025], ["Hf", 0.9654, 0.6498, 0.2396], ["O", 0.0764, 0.2, 0.1967], ["N", 0.0061, 0.6979, 0.4595], ["O", 0.2156, 0.8203, 0.8244], ["N", 0.0134, 0.2939, 0.6845], ["Hf", 0.9747, 0.4657, 0.7619], ["O", 0.2051, 0.0346, 0.0392], ["O", 0.8302, 0.6361, 0.129], ["P", 0.0452, 0.615, 0.9739], ["Hf", 0.4797, 0.4526, 0.5229], ["O", 0.6834, 0.5875, 0.6849], ["O", 0.7893, 0.9664, 0.2846], ["O", 0.139, 0.5379, 0.5325], ["P", 0.1405, 0.5026, 0.2824], ["P", 0.7221, 0.4731, 0.6282], ["O", 0.3205, 0.434, 0.5538], ["P", 0.9726, 0.1367, 0.1786], ["O", 0.643, 0.0972, 0.1119], ["N", 0.5227, 0.9605, 0.8293], ["P", 0.1613, 0.0854, 0.7669], ["N", 0.2193, 0.4397, 0.3689], ["O", 0.1403, 0.6276, 0.2697], ["O", 0.6096, 0.7335, 0.5497], ["O", 0.6874, 0.2902, 0.141], ["P", 0.7348, 0.6533, 0.1995], ["P", 0.3351, 0.7925, 0.8247], ["O", 0.3242, 0.401, 0.0436], ["O", 0.5714, 0.9478, 0.2507], ["O", 0.3245, 0.8539, 0.5059], ["O", 0.1343, 0.3463, 0.0036], ["O", 0.0373, 0.1471, 0.5259], ["P", 0.0495, 0.6297, 0.5669], ["P", 0.017, 0.8222, 0.4194], ["N", 0.9824, 0.0225, 0.2368], ["O", 0.9633, 0.5419, 0.9132], ["O", 0.1449, 0.8355, 0.4001], ["O", 0.8675, 0.2056, 0.224], ["O", 0.5502, 0.513, 0.4054], ["P", 0.9888, 0.2353, 0.7983], ["O", 0.6207, 0.4055, 0.6135], ["P", 0.534, 0.8815, 0.343], ["Hf", 0.1168, 0.1842, 0.0324], ["O", 0.5816, 0.8872, 0.0185], ["P", 0.4458, 0.2504, 0.3189], ["N", 0.0953, 0.1644, 0.8543], ["P", 0.5944, 0.2097, 0.1396], ["O", 0.7961, 0.6357, 0.3196], ["O", 0.6203, 0.9047, 0.4437], ["N", 0.1713, 0.5541, 0.983], ["O", 0.1253, 0.5008, 0.7644], ["P", 0.5116, 0.8708, 0.7388], ["O", 0.7481, 0.8743, 0.6133], ["O", 0.436, 0.9642, 0.3802], ["P", 0.381, 0.2925, 0.1006], ["O", 0.4778, 0.3124, 0.4207], ["O", 0.9616, 0.1358, 0.0513], ["O", 0.8947, 0.0489, 0.6098], ["N", 0.4184, 0.0273, 0.0079], ["O", 0.1876, 0.1691, 0.6703], ["O", 0.0169, 0.6545, 0.0857], ["N", 0.2979, 0.1969, 0.0887], ["Hf", 0.6974, 0.5082, 0.3587], ["O", 0.8527, 0.8951, 0.118], ["O", 0.897, 0.1518, 0.7852], ["P", 0.0243, 0.0179, 0.5648], ["O", 0.7678, 0.3649, 0.3096], ["O", 0.8566, 0.3928, 0.1266], ["O", 0.68, 0.767, 0.1858], ["P", 0.2245, 0.9123, 0.464], ["O", 0.1815, 0.4467, 0.1709], ["O", 0.3924, 0.3336, 0.2269], ["P", 0.9225, 0.0294, 0.7346], ["O", 0.2628, 0.0301, 0.8097]]}, "run_times": ["r²SCAN and HSE06 on the channel's crystal in our DFT code (8 atoms): 9 s on 16 vCPUs (AMD EPYC).", "melt, quench and vibrations of the glass with PET-MAD, 6 runs (111 atoms): 1,717 to 2,786 s each on 4 vCPUs (AMD EPYC).", "r²SCAN relaxation of the glass in our DFT code, 4 runs (111 atoms): 376 to 580 s each on 16 vCPUs (AMD EPYC).", "levels of the glass in our DFT code, once with HSE06 and twice with dielectric-dependent PBE0, 4 runs (111 atoms): 298 to 375 s each on 16 vCPUs (AMD EPYC, Intel Xeon).", "r²SCAN relaxation of the glass in our DFT code, with no result, 2 runs: 558 to 807 s each on 16 vCPUs (AMD EPYC).", "melt and quench of the insulator on the channel with PET-MAD, 10 runs (244 atoms): 829 to 1,654 s each on 16 vCPUs (AMD EPYC, Intel Xeon).", "r²SCAN relaxation of the stack in our DFT code, 10 runs (244 atoms): 167 to 463 s each on 16 vCPUs (AMD EPYC, Intel Xeon)."]}